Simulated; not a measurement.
{"formula": "CuCoP2O7", "space_group": "P1", "property": "Raman spectrum", "method": {"name": "harmonic modes at Γ, from force constants by displacements in r²SCAN+U", "program": "The DFT code, with our own scripts for the modes and their symmetries", "known_error": "In our tests on 11 magnets with a gap, ten of them with a U, half of 62 measured Raman lines were met within 1.2%, and nine in ten within 3.8%."}, "notes": ["Only a few kinds of bond are examined in naming a mode's motion, so it may also stretch others.", "Scattering by magnons is left out.", "Wavevectors q are in the reciprocal axes of the conventional cell.", "The remaining notes are on the crystal's structure and ground state.", "r²SCAN binds monovalent Cu in oxides too weakly against divalent Cu and the metal, by about 0.1 eV for each Cu atom in our test against measurement. So it makes Cu₂O unstable against CuO and Cu, though the real one is stable.", "r²SCAN+U can choose the wrong magnetic order, or give one to a crystal that really has none.", "With a U, an order of the d orbitals can distort a crystal far more than it really does."], "caution": "Some of these results are doubtful; see the notes after them.", "structure": {"cell": {"a": 4.555, "b": 5.231, "c": 5.411, "alpha": 101.29, "beta": 100.87, "gamma": 101.12}, "sites": [["Cu", "1a", 0, 0, 0], ["Co", "1a", 0.9897, 0.6456, 0.4066], ["P", "1a", 0.4231, 0.5123, 0.895], ["P", "1a", 0.6038, 0.1, 0.4763], ["O", "1a", 0.2399, 0.6717, 0.7521], ["O", "1a", 0.243, 0.3541, 0.0467], ["O", "1a", 0.2905, 0.9322, 0.3093], ["O", "1a", 0.5323, 0.3089, 0.6952], ["O", "1a", 0.7277, 0.6955, 0.0681], ["O", "1a", 0.7874, 0.932, 0.6183], ["O", "1a", 0.7883, 0.2535, 0.3249]], "relaxed_in": "r²SCAN+U (U = 2.3 eV on Co)", "starting_structure": "a calculated one from the Materials Project"}, "values": {"lines_allowed_by_symmetry": 30, "strongest_line_cm-1": null, "strongest_line_percent_of_area": null, "strongest_line_efficiency_1e-9_per_cm_per_sr": null, "total_efficiency_1e-9_per_cm_per_sr": null, "lines": [{"frequency_cm-1": 58, "symmetry": "A", "kinetic_energy_and_motion": "O 76%, Co 17%; bends P₂O₇ groups"}, {"frequency_cm-1": 86, "symmetry": "A", "kinetic_energy_and_motion": "Cu 65%, O 25%"}, {"frequency_cm-1": 130, "symmetry": "A", "kinetic_energy_and_motion": "O 60%, Co 28%; bends P₂O₇ groups"}, {"frequency_cm-1": 149, "symmetry": "A", "kinetic_energy_and_motion": "O 48%, Co 38%"}, {"frequency_cm-1": 156, "symmetry": "A", "kinetic_energy_and_motion": "Cu 36%, Co 34%, O 23%"}, {"frequency_cm-1": 189, "symmetry": "A", "kinetic_energy_and_motion": "O 79%"}, {"frequency_cm-1": 196, "symmetry": "A", "kinetic_energy_and_motion": "Cu 44%, O 30%, Co 17%"}, {"frequency_cm-1": 213, "symmetry": "A", "kinetic_energy_and_motion": "O 84%; turns P₂O₇ groups"}, {"frequency_cm-1": 270, "symmetry": "A", "kinetic_energy_and_motion": "O 54%, Cu 25%; stretches Cu–O"}, {"frequency_cm-1": 320, "symmetry": "A", "kinetic_energy_and_motion": "O 64%, Co 16%"}, {"frequency_cm-1": 350, "symmetry": "A", "kinetic_energy_and_motion": "O 67%, P 17%"}, {"frequency_cm-1": 365, "symmetry": "A", "kinetic_energy_and_motion": "O 80%; bends P₂O₇ groups"}, {"frequency_cm-1": 372, "symmetry": "A", "kinetic_energy_and_motion": "O 92%; bends P₂O₇ groups"}, {"frequency_cm-1": 388, "symmetry": "A", "kinetic_energy_and_motion": "O 76%; bends P₂O₇ groups"}, {"frequency_cm-1": 406, "symmetry": "A", "kinetic_energy_and_motion": "O 86%; bends P₂O₇ groups"}, {"frequency_cm-1": 413, "symmetry": "A", "kinetic_energy_and_motion": "O 66%, Cu 18%; stretches Cu–O and Co–O"}, {"frequency_cm-1": 466, "symmetry": "A", "kinetic_energy_and_motion": "O 95%; bends P₂O₇ groups"}, {"frequency_cm-1": 505, "symmetry": "A", "kinetic_energy_and_motion": "O 67%, P 30%; bends P₂O₇ groups"}, {"frequency_cm-1": 519, "symmetry": "A", "kinetic_energy_and_motion": "O 61%, P 37%; bends P₂O₇ groups"}, {"frequency_cm-1": 527, "symmetry": "A", "kinetic_energy_and_motion": "O 58%, P 37%; bends P₂O₇ groups"}, {"frequency_cm-1": 565, "symmetry": "A", "kinetic_energy_and_motion": "O 79%, P 20%; bends P₂O₇ groups"}, {"frequency_cm-1": 590, "symmetry": "A", "kinetic_energy_and_motion": "O 81%, P 19%; bends P₂O₇ groups"}, {"frequency_cm-1": 714, "symmetry": "A", "kinetic_energy_and_motion": "P 63%, O 37%; stretches P–O symmetrically"}, {"frequency_cm-1": 930, "symmetry": "A", "kinetic_energy_and_motion": "O 85%; stretches P–O"}, {"frequency_cm-1": 1011, "symmetry": "A", "kinetic_energy_and_motion": "O 63%, P 37%; stretches P–O antisymmetrically"}, {"frequency_cm-1": 1048, "symmetry": "A", "kinetic_energy_and_motion": "O 68%, P 32%; stretches P–O"}, {"frequency_cm-1": 1072, "symmetry": "A", "kinetic_energy_and_motion": "O 68%, P 32%; stretches P–O"}, {"frequency_cm-1": 1102, "symmetry": "A", "kinetic_energy_and_motion": "O 69%, P 31%; stretches P–O antisymmetrically"}, {"frequency_cm-1": 1107, "symmetry": "A", "kinetic_energy_and_motion": "O 88%; stretches P–O antisymmetrically"}, {"frequency_cm-1": 1140, "symmetry": "A", "kinetic_energy_and_motion": "O 59%, P 41%; stretches P–O antisymmetrically"}], "optical_modes_by_where_symmetry_allows_them": {"Raman and infrared": "30A"}}, "ground_state": {"method": "r²SCAN+U", "program": "dft", "energy_above_hull_meV_per_atom": 25, "magnetic_order": "antiferromagnetic"}, "notes_on_the_results": {"notes": ["The lines' areas aren't calculated. The DFT code gives a magnet's only in a GGA, and in PBEsol without a U this one has no gap, or almost none.", "Its harmonic spectrum, by frozen waves, has a mode of 51i cm⁻¹ at q = (1/2, 1/2, 0), so the crystal may distort at 0 K, and all of this is for the undistorted structure.", "The remaining notes are on the crystal's structure and ground state.", "The crystal's relaxation began in space group C2 with 11 atoms in the primitive cell, and didn't keep that symmetry.", "The crystal lies 25 meV per atom above another structure of this formula, one built by analogy with a form of ZnCoP₂O₇, in space group P2_1/c.", "The crystal has moments on Cu, which has no U, and in our tests on such compounds the gap in r²SCAN+U was typically a third of HSE06's."]}, "run_times": {"this_property": ["r²SCAN+U finite-difference Γ-point phonons with their ground state (22 atoms, 112 k-points, spin-polarised): 4.5 h on 16 vCPUs (AMD EPYC).", "r²SCAN+U finite-difference Γ-point phonons with their ground state (22 atoms, 450 k-points, spin-polarised): 5.8 h on 32 vCPUs (AMD EPYC).", "PBEsol single point (22 atoms, 48 k-points, spin-polarised): 30 s on 4 vCPUs (AMD EPYC).", "Together these used 258 vCPU-hours."]}}